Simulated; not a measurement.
{"material": "amorphous SiO₂/largely crystalline HfO₂ with an oxide layer of 50% Ca and 50% Zr", "family": "dipole layers between amorphous silica and largely crystalline hafnia", "design": {"dopant": "Zr", "codopant": "Ca", "share": 50}, "added_cations_1e14_per_cm2": {"Ca": 3.63, "Zr": 3.63}, "method": "Learned potentials made this structure. NEP89 quenched the two films, and PET-MAD relaxed them, and then, with every mass set to 25 u, melted the middle of the stack at 5000 K, held it at 3200 K for 4.5 ps, cooled it to 1400 K in 9 ps and then to 100 K, and relaxed it. r²SCAN at 500 eV (PAW, Γ point, dipole correction) then relaxed it for up to 12 steps, towards 0.12 eV/Å. Atoms tagged 0 stayed where the potentials put them, and those tagged 2 moved as one body. The undoped stacks' and crystalline oxides' values were calculated beforehand in the DFT code, with the same PAW files. A threshold shift is the vacuum step of a blank, which is the same stack with a layer of HfO₂, less this stack's.", "check_against_measurements": "This method missed its check: for six elements, differences between mean shifts were 0.32 V off, where 0.25 was allowed and predicting no change gives 0.44. That supports a large change's direction, and not its size. The other quantities are unchecked. No measured shift was compared for Ca. No measured shift was compared for Zr.", "limits": "There is no silicon channel, gate metal or fixed charge, and the layer was put at the interface by hand. The potentials have no explicit long-range electrostatics. PET-MAD's energies favour large dipoles more than r²SCAN's do, so it probably exaggerates differences between layers. The slab's free faces can set its gap. The melt's height is fixed by an assumed volume for each oxide, which the added thickness mostly repeats.", "note": "This is one small glass. Its step scatters from glass to glass by 0.6 to 1.2 V, depending on the layer, so only the mean of many is a prediction. A state's shares are as the DFT code divides it among the atoms, and another division would give other shares.", "zero_of_the_shifts": "The blank only adds HfO₂ to HfO₂, which should shift nothing, yet its vacuum step lies 0.26 ± 0.05 V from that of the stack with no layer, for an unknown cause. So the zero of these shifts is unsure by about that much, and those from the blank were mostly more negative than the measured ones.", "threshold_shift_of_all_cells_V": {"mean": -0.482, "standard_error": 0.075, "cells": 127, "mean_from_the_stack_with_no_layer": -0.213}, "r2SCAN": {"vacuum_step_hafnia_less_silica_eV": 0.173, "slab_gap_eV": 3.584, "highest_filled_state_shares": {"O": 0.95, "Si": 0.0, "Hf": 0.04, "Zr": 0.0, "Ca": 0.0}, "lowest_empty_state_shares": {"O": 0.55, "Si": 0.12, "Hf": 0.02, "Zr": 0.15, "Ca": 0.16}, "threshold_shift_V": -1.698, "largest_force_left_eV_per_angstrom": 0.094, "dopants": {"Ca": {"effective_coordination_number": 3.73, "oxygen_bond_angstrom": 2.286, "share_of_its_oxygens_on_Si": 0.57, "share_of_its_oxygens_on_Hf": 0.5}, "Zr": {"effective_coordination_number": 4.88, "oxygen_bond_angstrom": 2.072, "share_of_its_oxygens_on_Si": 0.3, "share_of_its_oxygens_on_Hf": 0.75}}, "Si_O_Si_bridges": 41, "oxygens_on_one_Si": 14, "O_O_bonds": 0}, "structure_from_the_learned_potentials": {"cell_angstrom": [10.5, 10.5, 29.0], "elements": "O Si Si O O O Si O O O O Si O Si Si O Si Si O O O Si Si O O O O O O O O O Si O O O Si Si O O O Si O O O O Si O Si O Si O O O O Si O O Si Si O O Si Si O O Si O Si O O O Hf O O Hf O O Hf O O O Hf Hf Hf O O Hf O O Hf O O Hf O O O Hf O O O O O O Hf Hf O O O O O O O O O O O Hf Hf O O O O O O Hf Hf O O Hf O O Hf Hf Hf O O O O Hf O Hf Hf Hf O O O O O Zr O O Zr O O Ca Ca Zr O Ca O Ca Zr O", "tags": "11011110011110101111101110110111100101000000001100000110011111001001000012212211222112212211122211111112211121121222122111212212221122222111122111111111111111111111", "positions_angstrom": [[1.805, 2.806, 9.684], [1.69, 8.072, 9.484], [0.545, 3.571, 8.889], [3.428, 3.381, 11.772], [10.126, 4.137, 10.11], [9.142, 5.659, 11.812], [7.79, 1.967, 12.985], [4.433, 6.752, 5.302], [5.133, 9.379, 5.798], [7.978, 9.592, 10.208], [4.826, 5.447, 9.562], [9.529, 7.113, 11.078], [9.036, 8.297, 12.076], [8.955, 9.348, 6.939], [3.661, 10.016, 11.123], [5.259, 4.156, 5.358], [10.138, 5.256, 18.44], [5.141, 8.317, 13.119], [1.922, 0.697, 18.048], [6.254, 2.349, 13.331], [8.484, 3.08, 11.937], [8.358, 6.497, 8.192], [1.316, 6.546, 14.436], [7.257, 0.124, 15.692], [4.564, 2.193, 9.629], [4.256, 7.725, 7.74], [8.723, 6.747, 9.715], [10.474, 7.149, 15.176], [6.817, 6.023, 8.116], [2.834, 0.954, 11.243], [6.492, 8.769, 12.314], [3.957, 9.389, 12.563], [5.666, 0.952, 9.372], [9.848, 2.943, 7.915], [9.446, 10.3, 8.153], [2.682, 9.097, 10.226], [4.066, 5.213, 5.736], [3.19, 2.401, 10.498], [5.896, 3.523, 7.768], [5.955, 1.586, 5.843], [10.474, 4.151, 5.626], [6.244, 3.152, 6.223], [1.408, 8.662, 7.976], [2.59, 8.597, 5.735], [10.284, 9.016, 6.013], [8.441, 7.936, 7.513], [8.676, 4.334, 10.905], [9.839, 1.07, 10.394], [6.064, 0.06, 6.457], [7.864, 3.404, 6.036], [1.165, 8.214, 6.443], [2.559, 4.74, 5.289], [1.379, 4.453, 7.792], [7.26, 1.331, 9.404], [2.568, 6.75, 15.561], [1.242, 4.994, 6.24], [0.971, 6.608, 6.272], [2.563, 6.642, 9.433], [7.844, 9.412, 11.811], [8.7, 0.401, 9.518], [5.099, 10.372, 10.457], [7.302, 4.347, 9.976], [9.262, 3.897, 6.7], [3.867, 6.323, 8.529], [1.593, 6.886, 12.933], [5.434, 0.229, 7.956], [4.122, 8.143, 6.141], [0.446, 7.627, 10.408], [6.134, 4.733, 8.83], [9.126, 5.378, 7.342], [7.634, 10.082, 6.3], [3.843, 5.244, 7.335], [5.377, 10.079, 16.053], [5.538, 7.642, 21.895], [5.537, 10.366, 21.701], [2.5, 4.629, 16.153], [9.037, 7.642, 21.893], [7.289, 5.156, 23.656], [2.466, 5.093, 19.641], [0.259, 1.03, 20.046], [9.04, 10.365, 21.702], [0.287, 2.715, 23.706], [9.038, 3.863, 23.283], [0.404, 2.196, 18.385], [8.873, 10.108, 19.572], [3.787, 5.156, 23.656], [9.036, 2.391, 21.893], [3.426, 7.833, 17.312], [3.787, 7.964, 23.708], [7.287, 2.714, 23.711], [2.152, 0.863, 15.88], [0.025, 9.002, 19.677], [1.905, 3.223, 19.081], [9.039, 9.112, 23.285], [0.288, 7.964, 23.708], [0.288, 10.407, 23.658], [1.203, 4.866, 14.584], [3.829, 2.272, 18.579], [0.679, 4.872, 17.202], [0.344, 2.144, 16.319], [7.065, 6.509, 20.01], [3.278, 5.647, 17.725], [3.946, 6.342, 20.103], [0.286, 5.157, 23.656], [2.038, 3.862, 23.283], [7.298, 7.418, 18.289], [7.178, 3.847, 19.99], [5.198, 0.672, 17.934], [7.287, 10.405, 23.658], [3.779, 0.904, 20.08], [9.162, 6.416, 17.824], [9.039, 5.116, 21.699], [4.058, 3.768, 19.913], [2.038, 10.365, 21.701], [5.538, 5.116, 21.7], [5.538, 2.391, 21.896], [7.263, 1.06, 19.979], [5.538, 3.863, 23.283], [7.287, 6.527, 22.182], [5.59, 3.26, 18.016], [2.934, 2.681, 16.724], [0.513, 5.815, 19.687], [2.038, 2.391, 21.893], [6.241, 5.836, 17.624], [3.788, 2.715, 23.709], [3.787, 1.276, 22.184], [5.672, 5.011, 19.526], [7.288, 7.964, 23.71], [2.037, 5.116, 21.7], [2.038, 9.112, 23.284], [1.563, 8.198, 17.88], [7.138, 9.031, 19.644], [0.287, 6.526, 22.182], [5.538, 9.113, 23.285], [0.286, 1.276, 22.183], [2.037, 7.643, 21.892], [3.788, 10.406, 23.659], [3.582, 8.91, 19.234], [8.991, 2.064, 14.135], [1.792, 9.875, 19.61], [3.233, 9.57, 16.27], [7.287, 1.277, 22.184], [3.787, 6.527, 22.182], [5.313, 9.965, 19.533], [4.081, 4.09, 14.788], [2.117, 1.728, 14.007], [0.192, 10.11, 15.873], [7.968, 2.923, 16.49], [9.499, 3.745, 18.683], [7.515, 2.602, 18.608], [5.358, 8.659, 14.675], [5.506, 8.519, 17.571], [8.967, 0.966, 15.968], [4.348, 1.096, 15.149], [8.669, 8.951, 17.615], [0.398, 1.642, 12.157], [3.2, 5.811, 11.868], [4.072, 2.455, 13.71], [4.795, 6.818, 12.782], [6.06, 4.178, 16.063], [9.058, 1.077, 18.083], [9.787, 4.018, 15.455], [10.382, 8.286, 16.821], [8.027, 0.406, 12.49]]}, "structure_after_r2SCAN": {"cell_angstrom": [10.5, 10.5, 29.0], "elements": "O Si Si O O O Si O O O O Si O Si Si O Si Si O O O Si Si O O O O O O O O O Si O O O Si Si O O O Si O O O O Si O Si O Si O O O O Si O O Si Si O O Si Si O O Si O Si O O O Hf O O Hf O O Hf O O O Hf Hf Hf O O Hf O O Hf O O Hf O O O Hf O O O O O O Hf Hf O O O O O O O O O O O Hf Hf O O O O O O Hf Hf O O Hf O O Hf Hf Hf O O O O Hf O Hf Hf Hf O O O O O Zr O O Zr O O Ca Ca Zr O Ca O Ca Zr O", "tags": "11011110011110101111101110110111100101000000001100000110011111001001000012212211222112212211122211111112211121121222122111212212221122222111122111111111111111111111", "positions_angstrom": [[1.78, 2.722, 9.6], [1.69, 8.068, 9.47], [0.545, 3.571, 8.889], [3.361, 3.375, 11.638], [10.141, 4.118, 10.122], [9.127, 5.629, 11.816], [7.693, 1.879, 12.851], [4.433, 6.752, 5.302], [5.133, 9.379, 5.798], [7.928, 9.508, 10.101], [4.825, 5.446, 9.548], [9.565, 7.084, 11.093], [9.004, 8.292, 12.025], [8.955, 9.348, 6.939], [3.687, 9.977, 11.09], [5.259, 4.156, 5.358], [10.012, 5.188, 18.161], [5.089, 8.159, 13.007], [1.833, 0.622, 17.75], [6.181, 2.346, 13.2], [8.428, 3.048, 11.877], [8.358, 6.497, 8.192], [1.136, 6.492, 14.246], [7.123, 0.118, 15.296], [4.559, 2.159, 9.578], [4.256, 7.725, 7.74], [8.764, 6.682, 9.713], [10.354, 7.084, 15.057], [6.817, 6.023, 8.116], [2.888, 0.922, 11.204], [6.442, 8.55, 12.17], [3.952, 9.304, 12.507], [5.675, 0.935, 9.372], [9.848, 2.943, 7.915], [9.446, 10.3, 8.153], [2.708, 9.087, 10.173], [4.066, 5.213, 5.736], [3.165, 2.35, 10.411], [5.896, 3.523, 7.768], [5.955, 1.586, 5.843], [10.474, 4.151, 5.626], [6.244, 3.152, 6.223], [1.408, 8.662, 7.976], [2.59, 8.597, 5.735], [10.284, 9.016, 6.013], [8.441, 7.936, 7.513], [8.663, 4.322, 10.887], [9.792, 0.996, 10.424], [6.064, 0.06, 6.457], [7.864, 3.404, 6.036], [1.165, 8.214, 6.443], [2.559, 4.74, 5.289], [1.379, 4.453, 7.792], [7.266, 1.312, 9.394], [2.471, 6.654, 15.253], [1.242, 4.994, 6.24], [0.971, 6.608, 6.272], [2.546, 6.629, 9.41], [7.745, 9.312, 11.701], [8.676, 0.352, 9.516], [5.135, 10.345, 10.452], [7.295, 4.333, 9.956], [9.262, 3.897, 6.7], [3.867, 6.323, 8.529], [1.303, 6.867, 12.721], [5.434, 0.229, 7.956], [4.122, 8.143, 6.141], [0.419, 7.665, 10.348], [6.134, 4.733, 8.83], [9.126, 5.378, 7.342], [7.634, 10.082, 6.3], [3.843, 5.244, 7.335], [5.305, 10.02, 15.795], [5.409, 7.551, 21.546], [5.408, 10.274, 21.352], [2.387, 4.538, 15.859], [8.908, 7.55, 21.544], [7.16, 5.064, 23.307], [2.326, 5.022, 19.305], [0.134, 0.898, 19.714], [8.911, 10.274, 21.353], [0.158, 2.623, 23.357], [8.908, 3.771, 22.934], [0.272, 2.11, 18.103], [8.73, 10.059, 19.253], [3.657, 5.065, 23.307], [8.906, 2.3, 21.544], [3.407, 7.719, 17.043], [3.658, 7.873, 23.359], [7.158, 2.623, 23.362], [2.058, 0.72, 15.62], [-0.122, 8.928, 19.074], [1.774, 3.158, 18.738], [8.91, 9.02, 22.936], [0.159, 7.872, 23.358], [0.159, 10.315, 23.309], [1.059, 4.799, 14.305], [3.71, 2.22, 18.252], [0.573, 4.837, 16.934], [0.207, 2.035, 16.055], [6.912, 6.434, 19.666], [3.207, 5.53, 17.396], [3.804, 6.282, 19.739], [0.157, 5.065, 23.307], [1.909, 3.77, 22.934], [7.179, 7.371, 17.974], [7.035, 3.786, 19.605], [5.14, 0.658, 17.611], [7.158, 10.313, 23.309], [3.664, 0.838, 19.733], [9.048, 6.376, 17.57], [8.91, 5.024, 21.35], [3.917, 3.703, 19.588], [1.909, 10.273, 21.352], [5.409, 5.025, 21.351], [5.409, 2.3, 21.546], [7.099, 0.981, 19.629], [5.409, 3.771, 22.934], [7.158, 6.436, 21.833], [5.43, 3.259, 17.641], [2.805, 2.577, 16.401], [0.373, 5.769, 19.407], [1.909, 2.299, 21.544], [6.09, 5.849, 17.261], [3.658, 2.624, 23.36], [3.658, 1.184, 21.835], [5.523, 4.955, 19.165], [7.159, 7.872, 23.361], [1.908, 5.024, 21.351], [1.909, 9.02, 22.935], [1.572, 8.051, 17.634], [7.058, 8.949, 19.373], [0.158, 6.435, 21.833], [5.409, 9.021, 22.936], [0.157, 1.184, 21.834], [1.908, 7.551, 21.542], [3.658, 10.314, 23.31], [3.521, 8.864, 18.942], [8.971, 1.859, 13.916], [1.72, 9.762, 19.258], [3.171, 9.46, 16.008], [7.158, 1.185, 21.835], [3.658, 6.436, 21.833], [5.248, 9.926, 19.221], [3.971, 4.036, 14.525], [2.007, 1.661, 13.782], [0.139, 9.986, 15.664], [7.831, 2.871, 16.182], [9.382, 3.677, 18.366], [7.336, 2.534, 18.233], [5.338, 8.431, 14.571], [5.436, 8.518, 17.344], [8.898, 0.744, 15.735], [4.231, 0.964, 14.866], [8.485, 8.962, 17.223], [0.296, 1.65, 12.205], [3.002, 5.698, 11.854], [3.984, 2.378, 13.506], [4.658, 6.7, 12.613], [5.986, 4.191, 15.709], [8.912, 1.03, 17.788], [9.657, 3.886, 15.236], [10.282, 8.2, 16.73], [7.766, 0.33, 12.318]]}, "run_times": ["melt and quench of 2 cells with the learned potential PET-MAD, 64 runs (164 atoms): 1,963 to 5,732 s each on 4 vCPUs (AMD EPYC, Intel Xeon).", "r²SCAN relaxation, 127 runs (164 atoms): 104 to 916 s each on 16 vCPUs (AMD EPYC, Intel Xeon).", "HSE06 single point, 4 runs (164 atoms): 477 to 692 s each on 16 vCPUs (AMD EPYC, Intel Xeon)."]}